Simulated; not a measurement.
{"formula": "La8Ru2Rh3", "space_group": "C2/m", "property": "orbital make-up of the electronic states", "method": {"name": "r²SCAN, with Löwdin's projections of the states", "program": "our DFT code", "known_error": "In our tests on 61 crystals, our DFT code and VASP agreed within 0.05 eV on a centre and 1 point on a share nine times in ten, but another choice of orbitals often changes a share by 10 to 60% of itself, and typically moves a centre by 0.1 eV, or by 0.3 for an early metal's d and 0.7 for a metal's p."}, "notes": ["Our DFT code projects the states on free atoms' orbitals, made orthogonal by Löwdin's method, and our own script averages over energy, so counts and shares are approximate.", "A shell's centre is the mean energy of the middle 80% of its filled states, over all its element's atoms, and its marks are the means around their 10% and 90% points. Its count includes its share of the bonds, so a formally empty shell has one too.", "Energies are from the Fermi level, and states are counted down to −12 eV, or −17 for La 5d. A shell may have gaps between its marks, so its centre is a mean and needn't be a level. Weight in a distant band can pull a mark far out, and the centre too.", "Densities of states are of both spins, and are converged to about 5%, except beside narrow peaks and in dips. Those at the Fermi level are averaged over about 0.1 eV, so beside a steep edge they take in its tail.", "The rest of the states lies in shells that aren't named, such as most elements' outer s, or in no orbital, as between the atoms. Most metals' empty p shells aren't projected on, so their neighbours' counts and shares take in part of that weight.", "The d shell of La is wide enough to take in part of the neighbours' states, so its weight in the filled states and at the Fermi level can be too high.", "The f shell of La is empty in the free atom, so its count is mixed in from other states, and its weight in the filled states and at the Fermi level depends much on the projection."], "values": {"filled_shells": {"La 5d": {"electrons_per_atom": 2.0, "centre_eV": -1.94, "lower_mark_eV": -3.2, "upper_mark_eV": -0.4}, "La 4f": {"electrons_per_atom": 0.2, "centre_eV": -1.91, "lower_mark_eV": -2.9, "upper_mark_eV": -0.6}, "Ru 4d": {"electrons_per_atom": 7.5, "centre_eV": -1.99, "lower_mark_eV": -2.8, "upper_mark_eV": -1.3}, "Rh 4d": {"electrons_per_atom": 8.4, "centre_eV": -2.62, "lower_mark_eV": -3.3, "upper_mark_eV": -1.9}}, "states_at_the_fermi_level_per_eV_per_atom": 0.59, "mean_states_per_eV_per_atom_in_ranges_from_the_fermi_level": {"−1.5 to 0 eV": 0.65, "−0.3 to 0 eV": 0.45, "0 to 0.3 eV": 0.72, "0 to 1.5 eV": 1.08}, "shares_at_the_fermi_level_percent": {"La 5d": 63, "La 4f": 6, "Ru 4d": 6, "Rh 4d": 4, "the rest": 22}, "states_at_the_fermi_level_per_eV_per_atom_of_its_element": {"La 5d": 0.6, "La 4f": 0.054, "Ru 4d": 0.22, "Rh 4d": 0.096}}, "structure": {"cell": {"a": 14.463, "b": 8.345, "c": 6.924, "beta": 110.69}, "sites": [["La", "4i", 0.1235, 0, 0.7465], ["La", "4i", 0.3743, 0, 0.2805], ["La", "8j", 0.1279, 0.2447, 0.2593], ["Ru", "4i", 0.2629, 0, 0.5701], ["Rh", "2a", 0, 0, 0], ["Rh", "4h", 0, 0.2577, 0.5]], "relaxed_in": "r²SCAN", "starting_structure": "a calculated one from the Alexandria database"}, "ground_state": {"method": "r²SCAN", "program": "our DFT code", "energy_above_hull_meV_per_atom": 52, "magnetic_order": "none"}, "notes_on_the_results": {"notes": ["Within 1.5 eV of the Fermi level the density of states, per eV and atom and averaged over about 0.1 eV, is highest (1.84) at the upper end of that range. Within 1.5 eV of the Fermi level it is lowest (0.38) at −0.25 eV."]}, "run_times": {"this_property": ["Our DFT code, r²SCAN single point with density of states (13 atoms, 6×6×6 k-mesh, 10×10×10 k-mesh for the density of states): 93 s on 16 vCPUs (AMD EPYC)."]}}